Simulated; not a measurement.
{"formula": "MnOF2", "space_group": "P-1", "property": "relaxed structure and formation energy", "method": {"name": "r²SCAN+U+rVV10 (U = 1.7 eV on Mn)", "program": "dft", "known_error": "On oxides and halides with a U in our tests, it missed measured formation enthalpies by 0.03 eV per atom and volumes by 2% on average; but in 131 F-rich crystals, r²SCAN+rVV10, mostly without a U, made every volume smaller than the measured one, by 6% on average. Its competing phases and elements may have used any of our builds. Put on one zero, their energies agreed within 0.13 meV per atom in nine of ten, but about one magnetic run in fifty ended in another state."}, "notes": ["The hull is built from a list of measured and predicted phases of these elements, in the same method. Most of those were relaxed by a learned potential and then loosely by DFT, which in a few left the potential's cell as it was.", "The energies of the metals with a U, and of O₂, F₂ and Cl₂, each have a shift that is fitted to measured formation enthalpies.", "In our tests on fluorides of Cr and Co, the method favoured the metal's higher valence by about 0.2 eV per metal atom, which bears on the energy above the hull.", "A label such as F1 counts that element's sites, in the structure's order.", "The crystal's structure is within 0.1 Å of space group C2/m.", "The formation energy is relative to Mn's fitted energy, O₂'s fitted energy and F₂'s fitted energy.", "Its gap is called direct or indirect in the zone of the magnetic cell, which is twice as large as the crystal's primitive cell and folds its bands.", "In our tests on five chlorides and bromides, the gap in r²SCAN with a U was up to 1.5 eV too narrow. We have tested no fluoride, whose gap may be several eV too narrow.", "r²SCAN+U+rVV10 can choose the wrong magnetic order, or give one to a crystal that really has none."], "caution": "Some of these results are doubtful; see the notes after them.", "structure": {"cell": {"a": 3.316, "b": 5.737, "c": 6.996, "alpha": 105.88, "beta": 103.65, "gamma": 89.97}, "sites": [["Mn", "2i", 0.2625, 0.2578, 0.5225], ["O", "2i", 0.5172, 0.6083, 0.0392], ["F", "2i", -0.1745, 0.4817, 0.6502], ["F", "2i", 0.3166, 0.9489, 0.6357]], "relaxed_in": "r²SCAN+U+rVV10 (U = 1.7 eV on Mn)", "before_relaxation": {"source": "a calculated one from the Alexandria database", "space_group": "P-1", "cell": {"a": 3.259, "b": 5.387, "c": 8.032, "alpha": 100.32, "beta": 98.1, "gamma": 90.55}, "sites": [["Mn", "2i", 0.1874, 0.0184, 0.3185], ["O", "2i", 0.0909, 0.5505, 0.0704], ["F", "2i", 0.2827, 0.1897, 0.5841], ["F", "2i", 0.3503, 0.8584, 0.7967]]}}, "values": {"formation_energy_eV_per_atom": -2.143, "energy_above_hull_meV_per_atom": 165, "band_gap_eV": 2.18, "gap_is_direct": false, "least_direct_gap_eV": 2.2, "density_g_per_cm3": 2.92, "volume_Å3_per_atom": 15.51, "magnetic_order": "antiferromagnetic", "kind_of_order_is_decided_in_this_method": false, "net_moment_μB_per_formula_unit": 0.0, "dimensions_of_bonding": 2, "is_polar": false, "nearest_neighbours_Å": {"O–O": 1.21, "Mn–F": 2.12}, "neighbours": {"Mn": "6 F (1 at 2.12, 2 at 2.13 and 3 at 2.14 Å) and 1 O at 2.86 Å", "O": "1 O at 1.21 Å and 1 Mn at 2.86 Å (O–O–Mn 114°)", "F1": "3 Mn (2 at 2.13 and 1 at 2.14 Å)", "F2": "3 Mn (1 at 2.12 and 2 at 2.14 Å)"}, "shortest_distances_of_other_pairs_Å": {"Mn–Mn": 3.32}, "lowest_mixture_of_other_formulas": [{"formula": "MnF3", "space_group": "C2/c", "share_of_atoms": 0.667, "formation_energy_eV_per_atom": -2.769, "structure_is_from": "the Materials Project"}, {"formula": "MnO2", "space_group": "P4_2/mnm", "share_of_atoms": 0.25, "formation_energy_eV_per_atom": -1.849, "structure_is_from": "the Materials Project"}, {"formula": "O2", "share_of_atoms": 0.083}], "energy_above_that_mixture_meV_per_atom": 165, "lower_form_from_a_second_start": {"space_group": "C2/m", "cell": {"a": 6.031, "b": 3.438, "c": 9.712, "beta": 97.17}, "sites": [["Mn", "4i", 0.1333, 0, 0.3317], ["O", "4i", 0.0891, 0, 0.0358], ["F", "4i", 0.1822, 0, 0.5822], ["F", "4i", 0.4486, 0, 0.2439]]}}, "notes_on_the_results": {"notes": ["A learned potential took the first steps in at least one of the crystal's relaxations, and DFT finished the one that gave this structure. No distortion of lower symmetry was looked for, except any that an order of spins or orbitals brings, so the crystal may be unstable against one.", "The crystal's relaxation moved far from the starting structure.", "Through its 1 O and 6 F, Mn shares edges with 6 Mn.", "The strongest bonds, judged by their lengths, form layers and separate O₂ groups, and the shortest contact between those is O–F at 2.84 Å.", "Started from a learned potential's guess instead, DFT relaxes the crystal into another form, with space group C2/m and 12.49 Å³ per atom, which is 37 meV per atom lower, and which the energy above the hull doesn't count. That form is antiferromagnetic, with moments of up to 4.31 μB within atomic spheres.", "Neighbours in that form: Mn has 7 F at 2.16 to 2.41 Å and 1 O at 2.85 Å [MnF₇O cube]. O has 1 O at 1.21 Å and 1 Mn at 2.85 Å (O–O–Mn 123°). F1 has 4 Mn (2 at 2.16, 1 at 2.17 and 1 at 2.41 Å). F2 has 3 Mn (2 at 2.16 and 1 at 2.18 Å). The shortest Mn–Mn distance is 3.44 Å.", "In that form the strongest bonds, judged by their lengths, form layers and separate O₂ groups, and the shortest contact between those is O–O at 2.75 Å. That joins two of one kind of part, and not parts of different kinds.", "The other values and the later notes are of the crystal, and not of that form.", "Another structure of this formula, one from the Materials Project in space group P2_1/c, lies 27 meV per atom below the crystal. That structure has a formation energy of −2.170 eV per atom and 12.7 Å³ per atom, and is listed with 16 atoms in its primitive cell. On its own mesh of k-points, that structure's gap is 1.1 eV in r²SCAN+U+rVV10 (a full calculation may find another magnetic order, and a gap that differs by about 1 eV).", "The crystal holds O₂ or O₃ units that are hardly reduced. They gain from oxygen's fitted energy without having reacted, so it looks more stable than it is.", "The magnetic order is undecided, since the lowest states are too close to rank with confidence.", "The gap depends on the order: in r²SCAN+U+rVV10 and on the same k-points, another state, with a net moment of 4.0 μB per formula unit, has a gap that is 0.39 eV narrower.", "Occupations of the d shells' natural orbitals, out of 1 for each spin, with U = 1.7 eV on Mn: Mn, majority 1.00 × 4, 0.99 and minority 0.07 × 2, 0.02 × 3."]}, "run_times": {"relaxation_and_ground_state": ["The learned potential PET-OMat, first guess at the structure, which DFT may not use (8 atoms): 11 s on 4 vCPUs (AMD EPYC).", "r²SCAN+U+rVV10 single point, 24 runs (spin-polarised): from 8 s (8 atoms, 48 k-points, light settings) to 18 s (16 atoms, 24 k-points, light settings) on 4 vCPUs (AMD EPYC), summing to 4.7 min.", "r²SCAN+U+rVV10 single point, 33 runs (spin-polarised, light settings): from 5 s (16 atoms, 30 k-points) to 22 s (32 atoms, 70 k-points) on 16 vCPUs (AMD EPYC), summing to 4.6 min.", "r²SCAN+U+rVV10 search for the lowest filling of the orbitals (8 atoms, 30 k-points, spin-polarised, light settings): 15 s on 4 vCPUs (AMD EPYC).", "r²SCAN+U+rVV10 relaxation, 19 runs (spin-polarised): from 7 s (8 atoms, 54 k-points, 2 steps) to 43 s (8 atoms, 168 k-points, 20 steps) on 16 vCPUs (AMD EPYC), summing to 6.2 min.", "r²SCAN+U+rVV10 single point (8 atoms, 60 k-points, spin-polarised, light settings): 30 s on 4 vCPUs (AMD EPYC).", "r²SCAN+U+rVV10 single point (8 atoms, 216 k-points, spin-polarised, light settings): 24 s on 16 vCPUs (AMD EPYC).", "r²SCAN+U+rVV10 single point, 57 runs (spin-polarised, light settings): from 4 s (8 atoms, 60 k-points) to 25 s (16 atoms, 108 k-points) on 16 vCPUs (Intel Xeon), summing to 12 min.", "r²SCAN+U+rVV10 single point, 78 runs (spin-polarised): from 9 s (16 atoms, 24 k-points, light settings) to 1.9 min (16 atoms, 72 k-points, light settings) on 4 vCPUs (Intel Xeon), summing to 39 min.", "r²SCAN+U+rVV10 relaxation, 8 runs (spin-polarised): from 14 s (8 atoms, 80 k-points, 4 steps) to 3.1 min (16 atoms, 36 k-points, 13 steps) on 4 vCPUs (Intel Xeon), summing to 10 min.", "r²SCAN+U+rVV10 relaxation, 5 runs (spin-polarised): from 32 s (16 atoms, 192 k-points, 2 steps) to 3.0 min (16 atoms, 180 k-points, 2 steps) on 16 vCPUs (Intel Xeon), summing to 7.5 min.", "r²SCAN+U+rVV10 single point with band energies (16 atoms, 192 k-points, bands at 179 k-points, spin-polarised): 73 s on 16 vCPUs (Intel Xeon).", "r²SCAN+U+rVV10 single point with band energies (16 atoms, 192 k-points, bands at 45 k-points, spin-polarised): 2.5 min on 4 vCPUs (Intel Xeon).", "Together these used 12 vCPU-hours."]}}